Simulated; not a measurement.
{"formula": "LaCo2B2N", "space_group": "I4/mmm", "property": "Bader charges", "method": {"name": "r²SCAN, with Bader's analysis of the density", "program": "our DFT code", "known_error": "In our tests on over 100 crystals, our DFT code's and VASP's mean charges of an element differed by 0.01 e in the median, and by about 0.3 e at most, in perchlorates, where our DFT code's match a calculation with all the electrons."}, "notes": ["A Bader charge is not an oxidation state: in a salt it's usually smaller, and in an alloy it also counts how the atoms share the space.", "Our own script averages the atoms' charges, and gives any maximum of the density on a bond between two like atoms of a non-metal or metalloid to those atoms.", "Electrons between the atoms, as in an electride, count as an atom's unless the density has a maximum there."], "structure": {"cell": {"a": 3.659, "c": 9.879}, "sites": [["La", "2a", 0, 0, 0], ["Co", "4d", 0, 0.5, 0.25], ["B", "4e", 0, 0, 0.3492], ["N", "2b", 0, 0, 0.5]], "relaxed_in": "r²SCAN", "starting_structure": "a calculated one, made by putting other elements into a structure from the Materials Project or the Crystallography Open Database and relaxing it with the learned potential PET-OMat"}, "values": {"mean_charges_e": {"La": 1.67, "Co": -0.14, "B": 0.37, "N": -2.14}, "mean_basin_volumes_Å3": {"La": 17.6, "Co": 11.8, "B": 6.6, "N": 11.8}}, "ground_state": {"method": "r²SCAN", "program": "our DFT code", "energy_above_hull_meV_per_atom": 73, "magnetic_order": "none"}, "run_times": {"this_property": ["Our DFT code, r²SCAN single point with Bader charges (6 atoms, 1,600 k-points): 16 s on 4 vCPUs (AMD EPYC)."]}}